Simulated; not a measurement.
{"formula": "K2Cu3RhF12", "space_group": "C2", "property": "relaxed structure and formation energy", "method": {"name": "r²SCAN", "program": "dft", "known_error": "On oxides and halides in our tests, it missed measured formation enthalpies by 0.07 eV per atom and volumes by 1% on average. Its competing phases and elements may have used any of our builds. Put on one zero, their energies agreed within 0.13 meV per atom in nine of ten, but about one magnetic run in fifty ended in another state."}, "notes": ["The hull is built from a list of measured and predicted phases of these elements, in the same method. Most of those were relaxed by a learned potential and then loosely by DFT, which in a few left the potential's cell as it was.", "In our tests the cohesive energies of 22 transition metals missed by 0.4 eV per atom on average, and a compound carries its elements' errors in proportion.", "A label such as Cu1 counts that element's sites, in the structure's order.", "The formation energy is relative to bcc K, fcc Cu, fcc Rh and F₂ molecules.", "Our list of phases has no other structure of this formula, so none was compared.", "Its gap is called direct or indirect in the zone of the magnetic cell, which is twice as large as the crystal's primitive cell and folds its bands.", "The calculation leaves out spin–orbit coupling, which is strong on Rh, and can change or remove the moments, and with them the order and any gap.", "r²SCAN can choose the wrong magnetic order, or give one to a crystal that really has none."], "caution": "Some of these results are doubtful; see the notes after them.", "structure": {"cell": {"a": 12.114, "b": 7.002, "c": 7.585, "beta": 122.02}, "sites": [["K", "4c", 0.0936, 0, 0.3214], ["Cu", "2a", 0, 0.5593, 0], ["Cu", "4c", 0.2467, 0.317, 0.9979], ["Rh", "2b", 0, 0.5721, 0.5], ["F", "4c", 0.0782, 0.5779, 0.3344], ["F", "4c", 0.1182, 0.7774, 0.6636], ["F", "4c", 0.1198, 0.7604, 0.0554], ["F", "4c", 0.1225, 0.3725, 0.6668], ["F", "4c", 0.1232, 0.3625, 0.0735], ["F", "4c", 0.18, 0.0653, 0.9357]], "relaxed_in": "r²SCAN", "before_relaxation": {"source": "a calculated one from the Alexandria database", "space_group": "R-3m", "cell": {"a": 7.093, "c": 19.232}, "sites": [["K", "6c", 0, 0, 0.3903], ["Cu", "9d", 0.5, 0, 0.5], ["Rh", "3a", 0, 0, 0], ["F", "18h", 0.135, 0.865, 0.1896], ["F", "18h", 0.1357, 0.8643, 0.9454]]}}, "values": {"formation_energy_eV_per_atom": -2.113, "energy_above_hull_meV_per_atom": 31, "cohesive_energy_eV_per_atom": 3.75, "band_gap_eV": 0.16, "gap_is_direct": false, "least_direct_gap_eV": 0.17, "density_g_per_cm3": 3.65, "volume_Å3_per_atom": 15.15, "magnetic_order": "antiferromagnetic", "kind_of_order_is_decided_in_this_method": false, "net_moment_μB_per_formula_unit": 0.0, "dimensions_of_bonding": 3, "is_polar": true, "nearest_neighbours_Å": {"Cu–F": 1.89, "Rh–F": 1.93, "K–F": 2.77}, "neighbours": {"K": "11 F at 2.77 to 3.62 Å [2 more F at 3.73 to 3.74 Å]", "Cu1 and Cu2": "6 F (4 at 1.89 to 1.91 and 2 at 2.17 to 2.21 Å) [CuF₆ octahedron, uneven bonds, angles 82 to 100°]", "Rh": "6 F (2 at 1.93 and 4 at 1.94 Å) [RhF₆ octahedron, angles 85 to 94°]", "F1": "1 Rh at 1.93 Å, 1 Cu at 2.19 Å (Rh–F–Cu 134°) and 2 K at 2.97 and 3.45 Å", "F2": "1 Rh at 1.94 Å, 1 Cu at 2.21 Å (Rh–F–Cu 132°) and 2 K at 2.90 and 3.06 Å", "F3": "2 Cu at 1.90 and 1.91 Å (138° apart) and 2 K at 2.77 and 3.14 Å", "F4": "1 Rh at 1.94 Å and 1 Cu at 2.17 Å (Rh–F–Cu 135°)", "F5": "2 Cu at 1.89 Å (132° apart) and 1 K at 3.29 Å", "F6": "2 Cu at 1.89 and 1.90 Å (135° apart) and 1 K at 2.85 Å"}, "shortest_distances_of_other_pairs_Å": {"Cu–Cu": 3.44, "K–Rh": 3.7, "K–Cu": 3.72, "Cu–Rh": 3.79}, "lowest_mixture_of_other_formulas": [{"formula": "CuF2", "space_group": "P2_1/c", "share_of_atoms": 0.5, "formation_energy_eV_per_atom": -1.833, "structure_is_from": "the Materials Project"}, {"formula": "K2RhF6", "space_group": "P-3m1", "share_of_atoms": 0.5, "formation_energy_eV_per_atom": -2.457, "structure_is_from": "the Materials Project"}], "energy_above_that_mixture_meV_per_atom": 31}, "notes_on_the_results": {"notes": ["DFT reaches this structure both by itself and after a learned potential has taken the relaxation's first steps. No distortion of lower symmetry was looked for, except any that an order of spins or orbitals brings, so the crystal may be unstable against one.", "The crystal's relaxation began in space group R-3m with 18 atoms in the primitive cell, and didn't keep that symmetry.", "Through its 6 F, each Cu shares corners with 4 Cu (Cu–F–Cu 132 to 138°) and 2 Rh. Through its 6 F, Rh shares corners with 6 Cu. That count leaves out K.", "The magnetic order is undecided, since the lowest states are too close to rank with confidence.", "Without a U, the gap in r²SCAN of a compound with moments on an open d shell can be several times too narrow."]}, "run_times": {"relaxation_and_ground_state": ["The learned potential PET-MAD, first guess at the structure, which DFT may not use (18 atoms): 9 s on 4 vCPUs (AMD EPYC).", "r²SCAN single point, 6 runs (18 atoms): from 18 s (108 k-points, light settings) to 33 s (50 k-points, spin-polarised) on 4 vCPUs (Intel Xeon), summing to 2.9 min.", "r²SCAN single point, 12 runs (spin-polarised): from 12 s (18 atoms, 128 k-points, light settings) to 2.0 min (36 atoms, 216 k-points) on 16 vCPUs (Intel Xeon), summing to 9.8 min.", "r²SCAN relaxation, 4 runs (spin-polarised): from 14 s (18 atoms, 4×4×4 k-mesh, 5 steps) to 96 s (36 atoms, 36 k-points, 9 steps) on 16 vCPUs, summing to 3.3 min.", "r²SCAN single point, 2 runs (36 atoms, 54 k-points, spin-polarised, light settings): 3.0 to 3.2 min each on 16 vCPUs (Intel Xeon).", "r²SCAN single point with band energies, 3 runs (36 atoms, 216 k-points, spin-polarised): from 4.0 min (bands at 25 k-points) to 4.6 min (bands at 51 k-points) on 16 vCPUs (Intel Xeon), summing to 13 min.", "Together these used 8.8 vCPU-hours."]}}